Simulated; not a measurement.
{"formula": "C16H12N2O2", "space_group": "P-1", "property": "lattice thermal conductivity", "of": {"temperature_K": 300}, "method": {"name": "the phonons' Boltzmann equation with three-phonon, four-phonon and isotope scattering, and wave-like tunnelling between branches, on forces from r²SCAN+rVV10", "program": "The DFT code, phono3py 4.13 and FourPhonon 1.3, with our own scripts for the force constants", "known_error": "Our test against measurement left out runs that failed such a check."}, "notes": ["An element's sites are numbered in the order in which the structure lists them.", "Wavevectors q are in the reciprocal axes of the conventional cell.", "The remaining notes are on the crystal's structure and ground state.", "In a crystal of molecules, the gap in r²SCAN+rVV10 was typically 35 to 45% narrower than by G₀W₀ in our tests."], "caution": "Some of these results are doubtful; see the notes after them.", "structure": {"cell": {"a": 5.742, "b": 6.592, "c": 8.651, "alpha": 77.88, "beta": 71.02, "gamma": 66.77}, "sites": [["C", "2i", 0.0016, 0.454, 0.209], ["C", "2i", 0.0577, 0.8052, 0.1015], ["C", "2i", 0.0547, 0.2561, 0.302], ["C", "2i", 0.2037, 0.0631, 0.8894], ["C", "2i", 0.2263, 0.2077, 0.4008], ["C", "2i", 0.2613, 0.8677, 0.9916], ["C", "2i", 0.2818, 0.5663, 0.307], ["C", "2i", 0.3347, 0.357, 0.404], ["H", "2i", 0.0328, 0.86, 0.7022], ["H", "2i", 0.1329, 0.4941, 0.8666], ["H", "2i", 0.27, 0.0499, 0.4752], ["H", "2i", 0.3614, 0.1132, 0.8036], ["H", "2i", 0.4645, 0.765, 0.9851], ["H", "2i", 0.4591, 0.3281, 0.4836], ["O", "2i", 0.3655, 0.7125, 0.3079], ["N", "2i", 0.1164, 0.602, 0.2055]], "relaxed_in": "r²SCAN+rVV10", "starting_structure": "a measured one from the Crystallography Open Database"}, "values": {"conductivity_W_per_m_K": null}, "ground_state": {"method": "r²SCAN+rVV10", "program": "dft", "energy_above_hull_meV_per_atom": 214, "magnetic_order": "none"}, "notes_on_the_results": {"notes": ["The conductivity isn't settled, since much of the heat would pass by tunnelling between modes, which this method overestimates in a crystal of weakly bound layers, chains or molecules.", "The solution itself came to 1.65 W/(m K), as a mean over directions. That and the figures below may be far off, and count as no values. The force constants were fitted to the forces in 142 randomly displaced supercells, with Born charges found by perturbation theory with r²SCAN.", "By direction, the solution came to 2.01 W/(m K) along a, 1.55 along b and 1.58 along c, and its principal values are 0.82, 1.73 and 2.40. The lowest lies 39° from the normal to a and b. The lowest isn't settled, since much of it is tunnelling between modes, which this method overestimates across weakly bound layers or chains. The middle principal value, 1.73, may be too high, since 49% of it is tunnelling between modes, which this method overestimates across weakly bound chains or molecules.", "The heat capacity is 1.64 MJ/(m³ K). In displacements as large as classical thermal motion's, the cubic forces are 12% of the harmonic ones. The strongest bonds set that figure, which says little of a loosely held atom. Over all the modes, most of which carry little heat, the phonons' widths are on average 5.0% of their frequencies, and would be 1.5% without four-phonon scattering. Four-phonon collisions make 20% of the scattering of those that carry the heat.", "Half of the heat is carried by phonons below 40 cm⁻¹, and nine tenths below 92, in a spectrum that reaches 3225 and whose widest gap runs from 1701 to 3146. Half is carried by free paths of over 12 nm, in modes that hold 0.81% of the heat capacity. Half is carried by phonons that are faster than 2.4 km/s, and half by those that live longer than 4.2 ps. These medians follow whichever modes still carry the heat, so more scattering can raise them.", "By frequency, 50% of the heat is carried below 40 cm⁻¹, and from there, in steps of 20 cm⁻¹, the shares are 29, 9, 4, 2 and 2%, with 4% above 140. By branch, counted from the lowest at each wavevector, the first 6 carry 28, 33, 23, 4, 2 and 2%, and the other 90 together 8%.", "These are the 8 modes with the largest shares of the heat on this mesh of 175 wavevectors, each with its number of equivalent wavevectors, its frequency, speed and lifetime, and their joint share: branch 2 at q = (1/7, 0, 0), ×2, 25 cm⁻¹, 4.2 km/s, 11 ps, 6.9%; branch 3 at q = (0, 0, 1/5), ×2, 32 cm⁻¹, 4.4 km/s, 6.7 ps, 4.0%; branch 3 at q = (1/7, 0, 0), ×2, 34 cm⁻¹, 3.7 km/s, 7.0 ps, 3.3%; branch 1 at q = (0, 0, 1/5), ×2, 21 cm⁻¹, 2.6 km/s, 16 ps, 3.3%; branch 2 at q = (0, 0, 1/5), ×2, 23 cm⁻¹, 3.3 km/s, 9.3 ps, 3.1%; branch 1 at q = (0, 1/5, 0), ×2, 24 cm⁻¹, 2.5 km/s, 10 ps, 2.6%; branch 2 at q = (0, 1/5, 0), ×2, 32 cm⁻¹, 3.0 km/s, 6.8 ps, 2.5%; branch 3 at q = (1/7, 1/5, 0), ×2, 55 cm⁻¹, 3.7 km/s, 3.9 ps, 2.1%. The modes nearest Γ also stand for the longer waves that the mesh misses, so their shares, and those of the lowest frequencies, depend on the mesh. The four-phonon rates are sampled at random, so the lifetime and share of a mode that is scattered mostly that way can be far off.", "It would be 22% higher without four-phonon scattering, the same with one isotope of each element, and the same by relaxation times. Tunnelling between modes gives 50% of it, or 0.83 W/(m K), which is left out of the shares of the heat above. Our own correction for the longest sound waves, which phono3py's mesh samples poorly, gives 10% of the conductivity. In grains of 100 nm, whose walls scatter every phonon, it is 1.53 W/(m K), or 93% as much. That includes 0.83 W/(m K) of tunnelling, which was calculated again with the walls' scattering added to the modes' widths. Of the heat in those grains, tunnelling aside, half is carried below 44 cm⁻¹ and nine tenths below 98, and the lowest three branches carry 82%. Tunnelling isn't calculated again for the mean values without four-phonon scattering and with one isotope of each element, but is held at 0.83 W/(m K).", "By the fitted force constants, the lowest optical mode at Γ is 78 cm⁻¹, with 74% of its kinetic energy on C (20% on C5 and 17% on C8) and 13% on O; and the lowest mode of the waves that double the cell, at q = (0, 0, 1/2), is 42 cm⁻¹, moving the atoms mostly along b, with 75% of its kinetic energy on C (12% on C4 and 12% on C6) and 11% on N. A mode can be low because its atoms are heavy, so these shares needn't show which atom is held most loosely.", "At 300 K its phonons are strongly damped. Heat then also shifts their frequencies, which is left out, and can change the value by a third or more. The widths and the four-phonon share may be too high, and the conductivity too low, since the crystal has stiff bonds, with phonons up to 3225 cm⁻¹, and where such bonds swing, as in a molecular ion, this method can overstate four-phonon scattering. Hydrogen's zero-point motion is large, and its effect on the force constants is left out. In our test, r²SCAN gave LiH 1.5 times its measured conductivity, and NaH 3 times a pressed pellet's.", "A separate calculation of its harmonic spectrum, by frozen waves, found no imaginary mode at its own wavevectors.", "The remaining notes are on the crystal's structure and ground state.", "Its volume ends 7% smaller than in the measured structure from which it began. The calculation leaves out thermal and zero-point expansion."]}, "run_times": {"this_property": ["Drawing of randomly displaced supercells: 7 s on 4 vCPUs (AMD EPYC).", "r²SCAN+rVV10 single point, 146 runs: from 5 s (96 atoms, 6 k-points) to 28 s (160 atoms, 6 k-points) on 16 vCPUs (Intel Xeon), summing to 33 min.", "r²SCAN DFPT permittivity and Born charges with their ground state (32 atoms, 60 k-points, further k-points of its own for the field's response): 19 s on 16 vCPUs (Intel Xeon).", "phono3py and FourPhonon, phonon Boltzmann transport with three-phonon scattering and randomly sampled four-phonon processes, after a fit of force constants to given forces (32 atoms, 175 three-phonon q-points): 29 min on 32 vCPUs (Intel Xeon).", "Together these used 25 vCPU-hours."]}}